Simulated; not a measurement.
{"formula": "Hf4PdPt3", "space_group": "Pm", "property": "relaxed structure and formation energy", "method": {"name": "r²SCAN", "program": "dft", "known_error": "On alloys and other crystals with few anions or none in our tests, it missed measured formation enthalpies by 0.05 eV per atom and volumes by 1.5% on average. Its competing phases and elements may have used any of our builds. Put on one zero, their energies agreed within 0.13 meV per atom in nine of ten, but about one magnetic run in fifty ended in another state."}, "notes": ["A learned potential took the relaxation's first steps, and DFT finished it. No distortion of lower symmetry was looked for, except any that an order of spins or orbitals brings, so the crystal may be unstable against one.", "The values with spin–orbit coupling rest on a further run, with no atom moved. All the others leave it out.", "The hull is built from a list of measured and predicted phases of these elements, in the same method. Most of those were relaxed by a learned potential and then loosely by DFT, which in a few left the potential's cell as it was.", "In our tests the cohesive energies of 22 transition metals missed by 0.4 eV per atom on average, and a compound carries its elements' errors in proportion.", "The states at the Fermi level are averaged over about 0.1 eV.", "A label such as Hf1 counts that element's sites, in the structure's order.", "The formation energy is relative to hcp Hf, fcc Pd (ferromagnetic in r²SCAN, unlike the real metal; the moments lower that metal by about 10 meV per Pd atom) and fcc Pt.", "Our list of phases has no other structure of this formula, so none was compared."], "values": {"formation_energy_eV_per_atom": -1.094, "energy_above_hull_meV_per_atom": 0, "cohesive_energy_eV_per_atom": 6.92, "band_gap_eV": 0.0, "states_at_fermi_level_per_eV_per_atom": 0.45, "unenhanced_sommerfeld_coefficient_mJ_per_K2_per_mol_of_atoms": 1.06, "density_g_per_cm3": 15.68, "volume_Å3_per_atom": 18.61, "magnetic_order": "none", "formation_energy_with_spin_orbit_eV_per_atom": -1.093, "band_gap_with_spin_orbit_eV": 0.0, "states_at_fermi_level_with_spin_orbit_per_eV_per_atom": 0.47, "dimensions_of_bonding": 3, "is_polar": true, "nearest_neighbours_Å": {"Hf–Pt": 2.73, "Hf–Pd": 2.76}, "neighbours": {"Hf1": "2 Pd at 2.76 and 2.93 Å, 5 Pt (4 at 2.77 and 1 at 2.94 Å) and 8 Hf at 3.36 to 3.62 Å", "Hf2": "6 Pt at 2.74 to 2.95 Å, 1 Pd at 2.94 Å and 6 Hf (2 at 3.36 and 4 at 3.51 Å)", "Hf3 and Hf4": "5 Pt at 2.73 to 2.95 Å, 2 Pd at 2.78 Å and 8 Hf at 3.34 to 3.64 Å", "Pd": "7 Hf at 2.76 to 2.94 Å and 2 Pt at 2.85 Å", "Pt1 and Pt3": "7 Hf at 2.73 to 2.95 Å and 2 Pt at 2.88 Å", "Pt2": "7 Hf at 2.76 to 2.94 Å and 2 Pd at 2.85 Å"}, "lowest_mixture_of_other_formulas": [{"formula": "HfPt", "space_group": "Cmcm", "share_of_atoms": 0.625, "formation_energy_eV_per_atom": -1.221, "structure_is_from": "the Materials Project"}, {"formula": "Hf3Pd2Pt", "space_group": "P2_1/m", "share_of_atoms": 0.375, "formation_energy_eV_per_atom": -0.86, "structure_is_by_analogy": true}], "energy_above_that_mixture_meV_per_atom": -8}, "structure": {"cell": {"a": 5.425, "b": 4.294, "c": 6.719, "beta": 108.01}, "sites": [["Hf", "1a", 0, 0, 0], ["Hf", "1a", 0.0032, 0, 0.501], ["Hf", "1b", 0.4343, 0.5, 0.3604], ["Hf", "1b", 0.4343, 0.5, 0.8575], ["Pd", "1a", 0.5359, 0, 0.1345], ["Pt", "1a", 0.5335, 0, 0.6334], ["Pt", "1b", 0.8995, 0.5, 0.2247], ["Pt", "1b", 0.9046, 0.5, 0.7268]], "relaxed_in": "r²SCAN", "before_relaxation": {"source": "a guess, made by putting other elements into another crystal's structure, and relaxing or resizing it with learned potentials", "space_group": "Pm", "cell": {"a": 5.407, "b": 4.327, "c": 6.682, "beta": 107.97}, "sites": [["Hf", "1a", 0, 0, 0], ["Hf", "1a", 0.0042, 0, 0.5015], ["Hf", "1b", 0.431, 0.5, 0.36], ["Hf", "1b", 0.4322, 0.5, 0.8559], ["Pd", "1a", 0.5365, 0, 0.1346], ["Pt", "1a", 0.533, 0, 0.6329], ["Pt", "1b", 0.8944, 0.5, 0.2239], ["Pt", "1b", 0.9036, 0.5, 0.7262]]}}, "notes_on_the_results": {"notes": ["The relaxed crystal is itself among the listed phases, one built by analogy with a form of Sc₄PdPt₃.", "No lower state came from starting with parallel spins."]}, "run_times": {"relaxation_and_ground_state": ["The learned potential PET-MAD, first guess at the structure, which DFT may not use (8 atoms): 13 s on 4 vCPUs (AMD EPYC).", "r²SCAN single point, 4 runs (8 atoms): from 32 s (216 k-points, light settings) to 57 s (216 k-points, spin-polarised, light settings) on 4 vCPUs (Intel Xeon), summing to 3.3 min.", "r²SCAN single point (8 atoms, 560 k-points): 12 s on 16 vCPUs (AMD EPYC).", "r²SCAN relaxation (8 atoms, 270 k-points, 6 steps): 15 s on 16 vCPUs (AMD EPYC).", "r²SCAN single point with band energies (8 atoms, 288 k-points, bands at 421 k-points): 21 s on 16 vCPUs (AMD EPYC).", "r²SCAN single point with density of states (8 atoms, 150 k-points, 1,200-point k-mesh for the density of states): 13 s on 16 vCPUs (AMD EPYC).", "r²SCAN+SOC single point with density of states (8 atoms, 150 k-points, 1,200-point k-mesh for the density of states): 88 s on 16 vCPUs (Intel Xeon).", "Together these used 54 vCPU-minutes."]}}